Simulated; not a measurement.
{"material": "amorphous B₀.₆Zn₀.₄O₀.₇₉N₀.₃₄ on Si", "family": "amorphous insulators on silicon, germanium and other cubic channels", "design": {"channel": "Si", "host": "B", "guest": "Zn", "share": 0.4, "nitrogen": 0.3}, "what": "one periodic stack of amorphous B₀.₆Zn₀.₄O₀.₇₉N₀.₃₄ and Si(001), with two interfaces", "formula": "Zn30B45N29O70Si88", "method": "A stack is periodic, with two abrupt interfaces on Si(001), and has no native oxide, interlayer, hydrogen or fixed charge. The insulator has just enough extra anions to take the electrons of the faces' cut bonds. The insulator was melted and quenched between the faces by the learned potential PET-MAD, with every mass set to 25 u, under restraints that keep the channel whole, its back bonds free of anions, the anions apart and the film unpolarised. Then r²SCAN relaxed it for up to about eight steps at one k-point, with the channel's inner planes held, and lined up the two sides by the potentials at their atoms. The insulator's edges are medians over 6 cells of the glass alone, which PET-MAD quenched and r²SCAN relaxed. They are from PBE0 with 1/ε∞ of exact exchange, in one snapshot of PET-MAD's zero-point and 300 K vibrations. The channel's edges are HSE06's at r²SCAN's lattice, with the valence edge raised as spin–orbit coupling raises r²SCAN's. The code is our DFT code, but for the channel's lattice and spin–orbit shift and the glass's ε∞, which are VASP's.", "check_against_measurements": {"summary": "This method failed its check, against internal photoemission from one group on 12 channels and photoemission from seven groups on silicon. Between channels, a change in the insulator's conduction edge over the channel's valence edge was 0.68 eV off (root mean square), where 0.5 was allowed and predicting no change gives 0.70. A change of insulator was 0.69 eV off for electrons, against 0.64, and 0.87 for holes, against 0.92. Without silica, both were about twice as far off as predicting no change. Against internal photoemission, the conduction edges of insulators other than silica lay 0.5 eV too low on silicon, on average, and 0.5 eV too high on germanium. Barriers for holes were 0.7 eV too high on average, and Al₂O₃'s and HfO₂'s on silicon 0.9 to 2.3 eV too high. Nine of the alloy channels weren't compared, SiGe among them. The channel's gap, which the barrier for electrons subtracts, is unchecked, as are the density, the permittivity and the bonds.", "properties": {}}, "caveats": ["The potential feels no long-range field, and it sets where the ions near the interface end up, and so the interface's dipole. Melting eight pairs again in r²SCAN moved their mean barriers by up to 0.7 eV, and the standard errors leave that out.", "A stack has a gap if r²SCAN gives it over 0.3 eV at its one k-point. The others are averaged in, and the mean is unsound if they are the majority.", "By our own rule, a cell is partly crystallised if its cations' strongest Bragg peak is over half a perfect crystal's. Glassy ones have 0.15 to 0.4 of it, and some lie between.", "The hybrid's gaps of these glasses can miss those of real films by about 2 eV either way. Silica's is 9.9 eV against a measured 8.9 (Afanas'ev and Stesmans, 2000)."], "this_stack": {"electron_barrier_ev": 0.824, "hole_barrier_ev": 3.471, "r2scan_gap_at_one_k_point_ev": 1.087}, "mean_of_all_stacks": {"electron_barrier_ev": 1.732, "hole_barrier_ev": 2.563, "percent_with_a_gap": 60.0}, "partly_crystallised": false, "strongest_bragg_peak_of_the_cations": 0.132, "mean_atom_of_the_channel_faces": {"bonds_to_insulator_anions": 2.0, "bonds_to_insulator_cations": 0.125, "bonds_along_the_face": 0.0, "share_with_under_four_bonds": 0.0}, "largest_force_left_ev_angstrom": 0.076, "quench_ps": 15.0, "structure_from_learned_potential": {"lattice_angstrom": [[10.88, 0.0, 0.0], [0.0, 10.88, 0.0], [0.0, 0.0, 33.23]], "sites_fractional": [["Si", 0.9744, 0.9915, 0.4037], ["Si", 0.2854, 0.2724, 0.4113], ["Si", 0.9855, 0.4828, 0.4141], ["Si", 0.255, 0.7799, 0.4089], ["Si", 0.471, 0.9792, 0.4093], ["Si", 0.7653, 0.2803, 0.4102], ["Si", 0.4834, 0.4865, 0.4049], ["Si", 0.7759, 0.7762, 0.4114], ["Si", 0.1291, 0.3743, 0.373], ["Si", 0.3772, 0.127, 0.368], ["Si", 0.1201, 0.8813, 0.3656], ["Si", 0.3644, 0.6296, 0.3697], ["Si", 0.6257, 0.3785, 0.3658], ["Si", 0.861, 0.1309, 0.367], ["Si", 0.6232, 0.8734, 0.3715], ["Si", 0.8833, 0.6305, 0.3706], ["Si", 0.0013, 0.2507, 0.3293], ["Si", 0.2496, 0.0046, 0.3269], ["Si", 0.0017, 0.7495, 0.3266], ["Si", 0.246, 0.4998, 0.3287], ["Si", 0.5025, 0.2497, 0.3268], ["Si", 0.743, 0.9986, 0.3278], ["Si", 0.4993, 0.748, 0.329], ["Si", 0.7541, 0.5068, 0.328], ["Si", 0.125, 0.125, 0.2865], ["Si", 0.375, 0.375, 0.2865], ["Si", 0.125, 0.625, 0.2865], ["Si", 0.375, 0.875, 0.2865], ["Si", 0.625, 0.125, 0.2865], ["Si", 0.875, 0.375, 0.2865], ["Si", 0.625, 0.625, 0.2865], ["Si", 0.875, 0.875, 0.2865], ["Si", 0.0, 0.0, 0.2456], ["Si", 0.25, 0.25, 0.2456], ["Si", 0.0, 0.5, 0.2456], ["Si", 0.25, 0.75, 0.2456], ["Si", 0.5, 0.0, 0.2456], ["Si", 0.75, 0.25, 0.2456], ["Si", 0.5, 0.5, 0.2456], ["Si", 0.75, 0.75, 0.2456], ["Si", 0.125, 0.375, 0.2046], ["Si", 0.375, 0.125, 0.2046], ["Si", 0.125, 0.875, 0.2046], ["Si", 0.375, 0.625, 0.2046], ["Si", 0.625, 0.375, 0.2046], ["Si", 0.875, 0.125, 0.2046], ["Si", 0.625, 0.875, 0.2046], ["Si", 0.875, 0.625, 0.2046], ["Si", 0.0, 0.25, 0.1637], ["Si", 0.25, 0.0, 0.1637], ["Si", 0.0, 0.75, 0.1637], ["Si", 0.25, 0.5, 0.1637], ["Si", 0.5, 0.25, 0.1637], ["Si", 0.75, 0.0, 0.1637], ["Si", 0.5, 0.75, 0.1637], ["Si", 0.75, 0.5, 0.1637], ["Si", 0.125, 0.125, 0.1228], ["Si", 0.375, 0.375, 0.1228], ["Si", 0.125, 0.625, 0.1228], ["Si", 0.375, 0.875, 0.1228], ["Si", 0.625, 0.125, 0.1228], ["Si", 0.875, 0.375, 0.1228], ["Si", 0.625, 0.625, 0.1228], ["Si", 0.875, 0.875, 0.1228], ["Si", 0.0003, 0.999, 0.08], ["Si", 0.2481, 0.2522, 0.081], ["Si", 0.999, 0.5007, 0.0802], ["Si", 0.2507, 0.7511, 0.0829], ["Si", 0.4984, 0.0015, 0.0835], ["Si", 0.7549, 0.2442, 0.0837], ["Si", 0.5075, 0.4946, 0.0812], ["Si", 0.755, 0.7457, 0.0799], ["Si", 0.1187, 0.3698, 0.0389], ["Si", 0.3799, 0.1295, 0.042], ["Si", 0.1282, 0.8728, 0.0399], ["Si", 0.3783, 0.6244, 0.0442], ["Si", 0.6441, 0.3703, 0.0419], ["Si", 0.8705, 0.1236, 0.0396], ["Si", 0.6222, 0.8758, 0.0441], ["Si", 0.8826, 0.6257, 0.0352], ["Si", 0.9812, 0.2519, 0.9953], ["Si", 0.2807, 0.9813, 0.0024], ["Si", 0.0228, 0.742, 0.9928], ["Si", 0.227, 0.5291, 0.006], ["Si", 0.5233, 0.2386, 0.0031], ["Si", 0.7207, 0.0146, 0.0012], ["Si", 0.484, 0.7666, 0.0041], ["Si", 0.7827, 0.4689, 0.9961], ["N", 0.5668, 0.2161, 0.9106], ["B", 0.3779, 0.3106, 0.7906], ["Zn", 0.4033, 0.8186, 0.6617], ["O", 0.0421, 0.1581, 0.9631], ["B", 0.34, 0.9001, 0.9435], ["O", 0.5526, 0.8432, 0.8499], ["B", 0.9599, 0.0852, 0.5866], ["Zn", 0.6676, 0.3844, 0.4847], ["Zn", 0.3358, 0.3185, 0.6919], ["O", 0.752, 0.9173, 0.8298], ["O", 0.4839, 0.2477, 0.7067], ["Zn", 0.4998, 0.7872, 0.7526], ["Zn", 0.1799, 0.796, 0.5932], ["B", 0.6431, 0.8471, 0.8224], ["O", 0.8574, 0.1604, 0.7161], ["N", 0.8778, 0.8896, 0.43], ["B", 0.1003, 0.502, 0.4941], ["B", 0.8408, 0.9196, 0.8612], ["N", 0.6623, 0.0533, 0.7275], ["Zn", 0.5213, 0.6399, 0.539], ["N", 0.2996, 0.8912, 0.6218], ["N", 0.1331, 0.6341, 0.9783], ["Zn", 0.4854, 0.0661, 0.7224], ["Zn", 0.066, 0.3807, 0.8033], ["B", 0.6422, 0.6318, 0.9472], ["O", 0.1197, 0.5066, 0.7592], ["Zn", 0.391, 0.1421, 0.4844], ["O", 0.8826, 0.988, 0.5787], ["B", 0.2373, 0.4678, 0.751], ["B", 0.7323, 0.1644, 0.7262], ["B", 0.5528, 0.2875, 0.7395], ["B", 0.0075, 0.8379, 0.7549], ["Zn", 0.3811, 0.5548, 0.6155], ["B", 0.1635, 0.2897, 0.4811], ["B", 0.8518, 0.8701, 0.9389], ["O", 0.2376, 0.6309, 0.5842], ["Zn", 0.0471, 0.3173, 0.5813], ["O", 0.8862, 0.8362, 0.7577], ["O", 0.6214, 0.313, 0.5667], ["B", 0.829, 0.2768, 0.849], ["O", 0.4673, 0.2771, 0.5158], ["O", 0.8128, 0.676, 0.5982], ["O", 0.3855, 0.8504, 0.9096], ["B", 0.4167, 0.1528, 0.8413], ["B", 0.2889, 0.315, 0.6034], ["O", 0.0464, 0.0518, 0.6165], ["O", 0.3168, 0.0737, 0.7462], ["O", 0.373, 0.6404, 0.667], ["O", 0.6145, 0.9052, 0.624], ["B", 0.2322, 0.9664, 0.5187], ["O", 0.5997, 0.0208, 0.9082], ["O", 0.0063, 0.7696, 0.6062], ["N", 0.2471, 0.9999, 0.9496], ["O", 0.1899, 0.4085, 0.4931], ["O", 0.3655, 0.8773, 0.4204], ["N", 0.3819, 0.8697, 0.9839], ["N", 0.015, 0.5298, 0.4638], ["O", 0.8726, 0.3846, 0.4172], ["B", 0.0406, 0.5067, 0.6364], ["B", 0.7714, 0.7236, 0.8844], ["B", 0.594, 0.4316, 0.5802], ["O", 0.0705, 0.7178, 0.7551], ["B", 0.3254, 0.9955, 0.7751], ["O", 0.0839, 0.4494, 0.6704], ["B", 0.1065, 0.1198, 0.4685], ["O", 0.4917, 0.89, 0.7031], ["N", 0.0477, 0.3886, 0.9125], ["N", 0.453, 0.3248, 0.9663], ["O", 0.7671, 0.9362, 0.9617], ["O", 0.6711, 0.528, 0.9683], ["O", 0.2853, 0.3918, 0.7788], ["Zn", 0.6417, 0.2855, 0.8118], ["B", 0.1056, 0.3279, 0.6756], ["O", 0.8076, 0.6699, 0.8491], ["N", 0.3327, 0.9002, 0.7993], ["Zn", 0.7989, 0.6883, 0.7898], ["B", 0.7057, 0.6112, 0.6065], ["B", 0.2645, 0.9965, 0.6367], ["B", 0.045, 0.2817, 0.8868], ["Zn", 0.2262, 0.8027, 0.7641], ["Zn", 0.6603, 0.9524, 0.6776], ["N", 0.3302, 0.2194, 0.8193], ["O", 0.9442, 0.1917, 0.5684], ["Zn", 0.2526, 0.6938, 0.497], ["O", 0.0701, 0.2508, 0.6447], ["B", 0.87, 0.9117, 0.4733], ["O", 0.6952, 0.4895, 0.5988], ["N", 0.0733, 0.4818, 0.5949], ["O", 0.6815, 0.2771, 0.7356], ["O", 0.5055, 0.0408, 0.4526], ["N", 0.8118, 0.8451, 0.897], ["O", 0.9447, 0.9811, 0.857], ["B", 0.654, 0.6072, 0.4642], ["O", 0.2299, 0.0986, 0.6527], ["O", 0.3458, 0.0031, 0.5246], ["Zn", 0.7756, 0.5163, 0.8838], ["O", 0.0379, 0.0789, 0.6884], ["O", 0.0918, 0.9292, 0.7528], ["B", 0.3409, 0.6156, 0.7057], ["O", 0.9317, 0.2434, 0.8714], ["B", 0.4922, 0.3108, 0.9248], ["O", 0.0582, 0.2305, 0.4891], ["O", 0.3897, 0.3796, 0.4243], ["O", 0.1689, 0.2855, 0.7083], ["N", 0.2823, 0.4956, 0.9581], ["N", 0.7419, 0.7008, 0.456], ["O", 0.964, 0.8465, 0.4972], ["O", 0.1722, 0.8488, 0.5316], ["O", 0.2411, 0.2685, 0.5727], ["N", 0.9687, 0.8381, 0.9562], ["B", 0.605, 0.1188, 0.9369], ["Zn", 0.9697, 0.111, 0.8224], ["Zn", 0.1239, 0.1313, 0.7439], ["O", 0.552, 0.8038, 0.5636], ["O", 0.806, 0.2058, 0.8159], ["O", 0.1143, 0.5788, 0.528], ["Zn", 0.3864, 0.437, 0.5239], ["O", 0.5596, 0.7171, 0.964], ["N", 0.4804, 0.4918, 0.5732], ["Zn", 0.9024, 0.6569, 0.4745], ["Zn", 0.6609, 0.0957, 0.4756], ["Zn", 0.2366, 0.1318, 0.9119], ["B", 0.0919, 0.4905, 0.8853], ["B", 0.0918, 0.1219, 0.6505], ["O", 0.7906, 0.9812, 0.4928], ["O", 0.8908, 0.5387, 0.9277], ["B", 0.0728, 0.9001, 0.506], ["O", 0.8475, 0.9802, 0.673], ["O", 0.7472, 0.3689, 0.8562], ["Zn", 0.3805, 0.8876, 0.854], ["O", 0.6573, 0.5474, 0.5018], ["O", 0.5449, 0.1423, 0.8391], ["N", 0.618, 0.1225, 0.9793], ["N", 0.101, 0.2055, 0.7981], ["B", 0.9266, 0.6759, 0.6152], ["O", 0.1821, 0.7453, 0.4492], ["O", 0.0437, 0.0841, 0.4344], ["Zn", 0.7378, 0.9306, 0.7606], ["O", 0.0749, 0.4895, 0.8456], ["O", 0.5697, 0.5629, 0.4369], ["O", 0.9148, 0.5665, 0.7716], ["O", 0.3034, 0.4969, 0.7162], ["B", 0.1934, 0.2117, 0.8305], ["N", 0.7039, 0.2499, 0.4552], ["B", 0.9443, 0.4319, 0.9373], ["O", 0.1523, 0.5892, 0.9034], ["B", 0.0265, 0.5987, 0.7615], ["B", 0.1429, 0.5599, 0.5697], ["N", 0.1304, 0.0142, 0.497], ["O", 0.6097, 0.6835, 0.6195], ["O", 0.3955, 0.0863, 0.8769], ["N", 0.6002, 0.1082, 0.5359], ["O", 0.955, 0.5946, 0.6451], ["B", 0.5594, 0.2331, 0.5411], ["N", 0.2414, 0.2053, 0.4579], ["N", 0.6434, 0.7891, 0.783], ["N", 0.1571, 0.2227, 0.8721], ["Zn", 0.5821, 0.8286, 0.9079], ["Zn", 0.7558, 0.0561, 0.5505], ["B", 0.5361, 0.1128, 0.8827], ["N", 0.5027, 0.32, 0.7775], ["O", 0.422, 0.401, 0.9058], ["Zn", 0.9244, 0.9056, 0.6292], ["B", 0.1869, 0.5784, 0.9423], ["N", 0.6787, 0.6602, 0.908], ["N", 0.8926, 0.3689, 0.9733], ["O", 0.3468, 0.7009, 0.7358], ["Zn", 0.5058, 0.966, 0.5479], ["O", 0.391, 0.6018, 0.5024], ["B", 0.3748, 0.417, 0.9453], ["B", 0.91, 0.0714, 0.6926], ["O", 0.3332, 0.3674, 0.6346], ["Zn", 0.0612, 0.9861, 0.9548], ["B", 0.596, 0.8022, 0.6029]]}, "structure_after_r2scan": {"lattice_angstrom": [[10.88, 0.0, 0.0], [0.0, 10.88, 0.0], [0.0, 0.0, 33.23]], "sites_fractional": [["Si", 0.9732, 0.993, 0.4048], ["Si", 0.286, 0.2694, 0.4107], ["Si", 0.9876, 0.4798, 0.4132], ["Si", 0.256, 0.7808, 0.4056], ["Si", 0.4739, 0.9752, 0.4074], ["Si", 0.7657, 0.2801, 0.411], ["Si", 0.4826, 0.4845, 0.4056], ["Si", 0.778, 0.7711, 0.4105], ["Si", 0.1306, 0.3718, 0.3726], ["Si", 0.3798, 0.1263, 0.3675], ["Si", 0.1191, 0.8866, 0.3656], ["Si", 0.3657, 0.6272, 0.3693], ["Si", 0.6266, 0.3785, 0.367], ["Si", 0.8608, 0.131, 0.3678], ["Si", 0.6259, 0.8699, 0.3707], ["Si", 0.8867, 0.629, 0.3702], ["Si", 0.0007, 0.2496, 0.329], ["Si", 0.2508, 0.0057, 0.3263], ["Si", 0.0029, 0.7511, 0.3265], ["Si", 0.2465, 0.4987, 0.3281], ["Si", 0.5041, 0.2512, 0.3267], ["Si", 0.7444, 0.9987, 0.3275], ["Si", 0.4993, 0.747, 0.3284], ["Si", 0.7543, 0.5061, 0.328], ["Si", 0.125, 0.125, 0.2865], ["Si", 0.375, 0.375, 0.2865], ["Si", 0.125, 0.625, 0.2865], ["Si", 0.375, 0.875, 0.2865], ["Si", 0.625, 0.125, 0.2865], ["Si", 0.875, 0.375, 0.2865], ["Si", 0.625, 0.625, 0.2865], ["Si", 0.875, 0.875, 0.2865], ["Si", 0.0, 0.0, 0.2456], ["Si", 0.25, 0.25, 0.2456], ["Si", 0.0, 0.5, 0.2456], ["Si", 0.25, 0.75, 0.2456], ["Si", 0.5, 0.0, 0.2456], ["Si", 0.75, 0.25, 0.2456], ["Si", 0.5, 0.5, 0.2456], ["Si", 0.75, 0.75, 0.2456], ["Si", 0.125, 0.375, 0.2046], ["Si", 0.375, 0.125, 0.2046], ["Si", 0.125, 0.875, 0.2046], ["Si", 0.375, 0.625, 0.2046], ["Si", 0.625, 0.375, 0.2046], ["Si", 0.875, 0.125, 0.2046], ["Si", 0.625, 0.875, 0.2046], ["Si", 0.875, 0.625, 0.2046], ["Si", 0.0, 0.25, 0.1637], ["Si", 0.25, 0.0, 0.1637], ["Si", 0.0, 0.75, 0.1637], ["Si", 0.25, 0.5, 0.1637], ["Si", 0.5, 0.25, 0.1637], ["Si", 0.75, 0.0, 0.1637], ["Si", 0.5, 0.75, 0.1637], ["Si", 0.75, 0.5, 0.1637], ["Si", 0.125, 0.125, 0.1228], ["Si", 0.375, 0.375, 0.1228], ["Si", 0.125, 0.625, 0.1228], ["Si", 0.375, 0.875, 0.1228], ["Si", 0.625, 0.125, 0.1228], ["Si", 0.875, 0.375, 0.1228], ["Si", 0.625, 0.625, 0.1228], ["Si", 0.875, 0.875, 0.1228], ["Si", 0.9993, 0.9984, 0.0801], ["Si", 0.2479, 0.2516, 0.0812], ["Si", 0.9992, 0.4994, 0.0804], ["Si", 0.2513, 0.7504, 0.0829], ["Si", 0.4983, 0.0015, 0.0832], ["Si", 0.7543, 0.2437, 0.0836], ["Si", 0.5072, 0.494, 0.0813], ["Si", 0.7544, 0.7456, 0.0802], ["Si", 0.1182, 0.3677, 0.0386], ["Si", 0.377, 0.1281, 0.0414], ["Si", 0.1255, 0.8697, 0.04], ["Si", 0.377, 0.6219, 0.0436], ["Si", 0.6408, 0.3675, 0.0417], ["Si", 0.8682, 0.1216, 0.0391], ["Si", 0.6222, 0.8751, 0.0434], ["Si", 0.8806, 0.6237, 0.0359], ["Si", 0.9799, 0.2517, 0.9956], ["Si", 0.2768, 0.978, 0.0026], ["Si", 0.0198, 0.7376, 0.9935], ["Si", 0.225, 0.5263, 0.0056], ["Si", 0.52, 0.2371, 0.0023], ["Si", 0.7176, 0.0144, 0.9998], ["Si", 0.4817, 0.7657, 0.0046], ["Si", 0.7812, 0.4669, 0.9976], ["N", 0.5461, 0.1996, 0.9091], ["B", 0.3684, 0.2923, 0.7883], ["Zn", 0.4181, 0.8032, 0.6574], ["O", 0.0408, 0.1587, 0.9624], ["B", 0.3302, 0.8908, 0.9437], ["O", 0.5402, 0.8245, 0.8499], ["B", 0.9421, 0.0533, 0.5896], ["Zn", 0.6897, 0.3772, 0.4906], ["Zn", 0.3232, 0.2971, 0.691], ["O", 0.7392, 0.905, 0.8306], ["O", 0.4736, 0.2298, 0.7045], ["Zn", 0.4943, 0.7694, 0.7526], ["Zn", 0.1919, 0.7713, 0.5875], ["B", 0.632, 0.8298, 0.8231], ["O", 0.8492, 0.1413, 0.7127], ["N", 0.8789, 0.885, 0.4296], ["B", 0.1012, 0.4918, 0.4942], ["B", 0.8308, 0.9062, 0.8616], ["N", 0.6564, 0.0382, 0.7293], ["Zn", 0.5278, 0.6226, 0.539], ["N", 0.301, 0.8694, 0.6192], ["N", 0.1283, 0.6286, 0.9781], ["Zn", 0.4795, 0.0498, 0.723], ["Zn", 0.0543, 0.3703, 0.8033], ["B", 0.6366, 0.626, 0.9482], ["O", 0.1141, 0.4964, 0.7576], ["Zn", 0.3859, 0.1223, 0.4817], ["O", 0.853, 0.9662, 0.5863], ["B", 0.229, 0.4537, 0.7483], ["B", 0.7252, 0.1489, 0.7247], ["B", 0.5444, 0.2695, 0.7373], ["B", 0.0041, 0.8296, 0.7574], ["Zn", 0.3804, 0.5275, 0.6154], ["B", 0.1681, 0.2783, 0.4828], ["B", 0.8461, 0.8649, 0.9387], ["O", 0.2318, 0.5983, 0.5872], ["Zn", 0.0423, 0.2828, 0.5744], ["O", 0.8831, 0.8287, 0.7609], ["O", 0.6334, 0.3092, 0.5523], ["B", 0.8166, 0.2641, 0.848], ["O", 0.4496, 0.2522, 0.5175], ["O", 0.842, 0.6397, 0.5831], ["O", 0.3696, 0.8339, 0.9099], ["B", 0.403, 0.1348, 0.8401], ["B", 0.2761, 0.285, 0.603], ["O", 0.0381, 0.0229, 0.6161], ["O", 0.3097, 0.0554, 0.7457], ["O", 0.3841, 0.6218, 0.666], ["O", 0.5894, 0.8676, 0.63], ["B", 0.2385, 0.9451, 0.5163], ["O", 0.581, 0.0048, 0.9088], ["O", 0.0152, 0.759, 0.6014], ["N", 0.2395, 0.9927, 0.9499], ["O", 0.193, 0.3989, 0.4925], ["O", 0.3669, 0.8752, 0.4197], ["N", 0.3776, 0.8663, 0.984], ["N", 0.0207, 0.5247, 0.4631], ["O", 0.8727, 0.3848, 0.418], ["B", 0.0304, 0.4787, 0.6332], ["B", 0.7604, 0.7118, 0.8852], ["B", 0.6043, 0.4161, 0.5743], ["O", 0.0659, 0.7081, 0.7567], ["B", 0.3157, 0.9779, 0.7748], ["O", 0.0556, 0.4195, 0.6687], ["B", 0.1061, 0.1085, 0.4711], ["O", 0.4829, 0.8756, 0.7043], ["N", 0.0366, 0.3823, 0.91], ["N", 0.4491, 0.3223, 0.965], ["O", 0.7652, 0.9415, 0.9593], ["O", 0.6674, 0.527, 0.971], ["O", 0.2786, 0.3748, 0.7749], ["Zn", 0.6273, 0.2646, 0.8124], ["B", 0.0891, 0.3009, 0.6739], ["O", 0.7936, 0.6578, 0.8493], ["N", 0.3267, 0.8827, 0.7991], ["Zn", 0.7934, 0.6768, 0.7912], ["B", 0.7341, 0.5869, 0.5963], ["B", 0.26, 0.9713, 0.6348], ["B", 0.0345, 0.2733, 0.8858], ["Zn", 0.2254, 0.779, 0.7653], ["Zn", 0.6553, 0.9276, 0.6812], ["N", 0.319, 0.2049, 0.8179], ["O", 0.9293, 0.1566, 0.5678], ["Zn", 0.2675, 0.6737, 0.4861], ["O", 0.0606, 0.221, 0.6432], ["B", 0.8742, 0.9047, 0.473], ["O", 0.7122, 0.4659, 0.5906], ["N", 0.0678, 0.4461, 0.5928], ["O", 0.6732, 0.2621, 0.7315], ["O", 0.511, 0.034, 0.4512], ["N", 0.8053, 0.8321, 0.8973], ["O", 0.9344, 0.9683, 0.8562], ["B", 0.6555, 0.6016, 0.4642], ["O", 0.2217, 0.071, 0.6519], ["O", 0.3536, 0.9782, 0.5213], ["Zn", 0.7597, 0.502, 0.8837], ["O", 0.0301, 0.0518, 0.6879], ["O", 0.0886, 0.9194, 0.7547], ["B", 0.3412, 0.5975, 0.7036], ["O", 0.9216, 0.2334, 0.8698], ["B", 0.4775, 0.299, 0.923], ["O", 0.0696, 0.2165, 0.4967], ["O", 0.3884, 0.3772, 0.4251], ["O", 0.1566, 0.2642, 0.7064], ["N", 0.2771, 0.491, 0.9574], ["N", 0.7435, 0.6933, 0.4548], ["O", 0.9659, 0.8354, 0.4966], ["O", 0.1783, 0.8279, 0.5283], ["O", 0.2302, 0.2334, 0.573], ["N", 0.9607, 0.8329, 0.9574], ["B", 0.589, 0.1063, 0.9363], ["Zn", 0.9605, 0.0993, 0.8226], ["Zn", 0.1158, 0.1136, 0.7447], ["O", 0.56, 0.7862, 0.5635], ["O", 0.7939, 0.1914, 0.8153], ["O", 0.1093, 0.5599, 0.5295], ["Zn", 0.3884, 0.4184, 0.5236], ["O", 0.5566, 0.7156, 0.9641], ["N", 0.4872, 0.472, 0.5737], ["Zn", 0.9039, 0.6494, 0.4743], ["Zn", 0.6655, 0.0883, 0.4734], ["Zn", 0.2212, 0.1241, 0.9129], ["B", 0.0853, 0.4841, 0.8839], ["B", 0.0845, 0.0937, 0.65], ["O", 0.7978, 0.9768, 0.493], ["O", 0.8793, 0.5312, 0.9255], ["B", 0.0779, 0.8833, 0.5041], ["O", 0.8412, 0.9487, 0.675], ["O", 0.7329, 0.3545, 0.8553], ["Zn", 0.3673, 0.8715, 0.8546], ["O", 0.6635, 0.5444, 0.5025], ["O", 0.5308, 0.122, 0.8382], ["N", 0.611, 0.1187, 0.9782], ["N", 0.0895, 0.1954, 0.7971], ["B", 0.9429, 0.6577, 0.6065], ["O", 0.1819, 0.7434, 0.4463], ["O", 0.0284, 0.0848, 0.4392], ["Zn", 0.7333, 0.9228, 0.7654], ["O", 0.0764, 0.4839, 0.8435], ["O", 0.5629, 0.5597, 0.4395], ["O", 0.9093, 0.5557, 0.7712], ["O", 0.2912, 0.4812, 0.7122], ["B", 0.1825, 0.2014, 0.8297], ["N", 0.713, 0.2466, 0.4574], ["B", 0.9354, 0.4266, 0.9358], ["O", 0.1428, 0.5821, 0.903], ["B", 0.0211, 0.588, 0.7616], ["B", 0.138, 0.5312, 0.5699], ["N", 0.1368, 0.9969, 0.4955], ["O", 0.6513, 0.6642, 0.6142], ["O", 0.3783, 0.0678, 0.8751], ["N", 0.602, 0.0937, 0.536], ["O", 0.9641, 0.5842, 0.6395], ["B", 0.5557, 0.2154, 0.5366], ["N", 0.2384, 0.197, 0.4567], ["N", 0.6366, 0.7748, 0.7834], ["N", 0.1466, 0.2122, 0.8714], ["Zn", 0.5661, 0.8144, 0.9085], ["Zn", 0.7709, 0.0648, 0.546], ["B", 0.518, 0.0946, 0.8825], ["N", 0.4943, 0.2978, 0.7754], ["O", 0.4052, 0.3869, 0.9038], ["Zn", 0.9253, 0.8746, 0.6317], ["B", 0.1797, 0.5724, 0.9418], ["N", 0.6671, 0.6465, 0.9078], ["N", 0.8899, 0.3679, 0.9735], ["O", 0.3451, 0.6786, 0.735], ["Zn", 0.5135, 0.9479, 0.546], ["O", 0.3883, 0.5861, 0.5067], ["B", 0.3676, 0.4108, 0.9442], ["B", 0.9024, 0.0456, 0.6923], ["O", 0.3226, 0.3424, 0.6329], ["Zn", 0.0519, 0.9834, 0.9579], ["B", 0.6053, 0.7777, 0.6024]]}, "definitions": "The barrier for holes is the channel's valence edge less the insulator's, and that for electrons is the insulator's conduction edge less the channel's. By our own rule, the glass's valence edge passes over one filled level for every 20 anions, which in oxides usually puts it 0.2 to 0.7 eV under the highest, and with nitrogen can put it further. Its conduction edge passes over up to as many empty levels that are spread over fewer than ten atoms.", "run_times": ["r²SCAN and HSE06 on the channel's crystal in our DFT code (8 atoms): 26 s on 16 vCPUs (Intel Xeon).", "melt, quench and vibrations of the glass with PET-MAD, 6 runs (145 atoms): 1,490 to 4,319 s each on 4 vCPUs (AMD EPYC, Intel Xeon).", "r²SCAN relaxation of the glass in our DFT code, 6 runs (145 atoms): 373 to 1,605 s each on 16 vCPUs (AMD EPYC, Intel Xeon).", "levels of the glass in our DFT code, once with HSE06 and twice with dielectric-dependent PBE0, 6 runs (145 atoms): 395 to 650 s each on 16 vCPUs (AMD EPYC, Intel Xeon).", "melt and quench of the insulator on the channel with PET-MAD, 10 runs (262 atoms): 1,441 to 2,461 s each on 16 vCPUs (AMD EPYC).", "r²SCAN relaxation of the stack in our DFT code, 10 runs (262 atoms): 162 to 548 s each on 16 vCPUs (AMD EPYC, Intel Xeon)."]}